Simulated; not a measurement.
{"formula": "K3YAc2O6", "space_group": "C2/m", "property": "effective masses", "method": {"name": "r²SCAN without spin–orbit coupling or phonons, as the bare bands' conductivity masses, averaged over each edge's carriers at 300 K", "program": "The DFT code and BoltzTraP2 26.3.1"}, "notes": ["A carrier's mass is the harmonic mean over directions.", "The distance to the next band is the least at one k-point, among the states within 0.1 eV of the edge.", "Spin–orbit coupling on its heavy atoms can change the masses markedly.", "Coordinates of k are in the reciprocal axes of the conventional cell.", "The remaining notes are on the crystal's structure and ground state.", "The gap in r²SCAN is typically 20 to 30% too narrow, by our tests.", "With spin–orbit coupling a gap in r²SCAN is usually too narrow, so it needn't be nearer the real one than the gap without."], "caution": "Some of these results are doubtful; see the notes after them.", "values": {"electron_mass_mₑ": 0.47, "electron_masses_by_direction_mₑ": {"at 13° from [101]": 0.45, "along b": 0.47, "at 12° from [10−1]": 0.48}, "electron_density_of_states_mass_mₑ": 0.45, "effective_density_of_conduction_states_at_300_K_per_cm3": 7.7e+18, "conduction_bottom_at": "Γ", "distance_to_the_next_conduction_band_eV": 1.07, "hole_mass_mₑ": 3.5, "hole_masses_by_direction_mₑ": {"at 4° from a": 2.2, "along b": 2.8, "at 4° from the normal to the ab plane": 23}, "hole_density_of_states_mass_mₑ": 12, "effective_density_of_valence_states_at_300_K_per_cm3": 9.8e+20, "valence_top_at": "Γ", "distance_to_the_next_valence_band_eV": 0.0}, "structure": {"cell": {"a": 6.438, "b": 11.169, "c": 6.601, "beta": 108.82}, "sites": [["K", "2a", 0, 0, 0], ["K", "4g", 0, 0.3414, 0], ["Y", "2d", 0, 0.5, 0.5], ["Ac", "4h", 0, 0.1671, 0.5], ["O", "4i", 0.2528, 0, 0.692], ["O", "8j", 0.2191, 0.345, 0.6938]], "relaxed_in": "r²SCAN", "starting_structure": "a calculated one from the Alexandria database"}, "ground_state": {"method": "r²SCAN", "program": "dft", "energy_above_hull_meV_per_atom": 18, "magnetic_order": "none"}, "notes_on_the_results": {"notes": ["With spin–orbit coupling the valence top is at the zone-boundary point k = (0, 1, 0), so the holes' masses may differ from these."], "on_the_method": {"known_error": "We have no test on bands as narrow as its holes', whose masses depend strongly on the functional, and whose real carriers often hop as small polarons, while in our tests the electrons' masses of 12 semiconductors were 8% off HSE06's."}}, "run_times": {"this_property": ["r²SCAN single point with band energies, 5 runs (12 atoms, 36 k-points): from 7 s (bands at 88 k-points) to 22 s (bands at 289 k-points) on 16 vCPUs (Intel Xeon), summing to 81 s.", "r²SCAN single point with band energies (12 atoms, 36 k-points, bands at 1 k-point): 11 s on 4 vCPUs (Intel Xeon).", "BoltzTraP2, band interpolation and Boltzmann transport (12 atoms, 7 bands, 607 irreducible k-points): 6 s on 4 vCPUs (AMD EPYC).", "Together these used 23 vCPU-minutes."]}}